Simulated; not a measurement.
{"formula": "SrRhSbO6", "space_group": "P312", "property": "Mössbauer parameters", "of": {"nucleus": "121Sb"}, "method": {"name": "r²SCAN", "program": "dft", "known_error": "In our tests its isomer shifts missed 16 measured ones by 0.5 mm/s on average, and its quadrupole couplings missed 83 measured ones of various elements, three of them Sb's, by 10% in the median."}, "notes": ["The parameters are for atoms at rest. Velocities are for the γ ray of 37.13 keV. The coupling is eQVzz, for the ground level's tabulated quadrupole moment Q of −543 mb (Stone, IAEA, INDC(NDS)-0833, 2021).", "The hyperfine field rests on the calculated magnetic order, leaves out its orbital and dipolar parts, and isn't given as a value. At Sb in Pd₂MnSb it was 15% too large (Phys. Rev. C 13, OSTI 7362589).", "The isomer shift is against InSb, from the density at the nucleus by a straight line that is fitted to the measured shifts of 16 sites. In our tests that line put InSb itself at +0.47 mm/s, and not at zero. How well it ranks similar crystals hasn't been tested.", "Spin–orbit coupling is left out, which can move the gradients at and beside Sb. In our tests it moved some heavy elements' by next to nothing, and Bi's in Bi₂Se₃ by over half.", "The gradients are those of the magnetic state, whose order, uneven filling of the orbitals or slight distortion can give a site a gradient or an asymmetry that the structure's symmetry forbids.", "The remaining notes are on the crystal's structure and ground state.", "The ground state's two gaps alone don't show whether spin–orbit coupling has inverted the bands.", "The magnetic orders were compared without spin–orbit coupling, which is strong on Rh, and can change which is lowest.", "r²SCAN can choose the wrong magnetic order, or give one to a crystal that really has none."], "caution": "The crystal's structure or ground state is in some doubt; see the notes after the results.", "values": {"sites": {"Sb": {"isomer_shift_mm_per_s": 7.04, "quadrupole_coupling_mm_per_s": -2.17, "Vzz_1e21_V_per_m2": 4.96, "asymmetry": 0, "Vzz_axis": "along c", "contact_hyperfine_field_T": null}}}, "structure": {"cell": {"a": 5.234, "c": 5.391}, "sites": [["Sr", "1a", 0, 0, 0], ["Rh", "1d", "1/3", "2/3", 0.5], ["Sb", "1f", "2/3", "1/3", 0.5], ["O", "6l", 0.0049, 0.3805, 0.2962]], "relaxed_in": "r²SCAN", "starting_structure": "a calculated one from the Alexandria database"}, "ground_state": {"method": "r²SCAN", "program": "dft", "energy_above_hull_meV_per_atom": 82, "magnetic_order": "antiferromagnetic"}, "notes_on_the_results": {"notes": ["At Sb the calculation gives a contact hyperfine field of size 9.4 T.", "By Löwdin's projections, Sb's valence shell holds 1.02 s and 1.75 p electrons, of which the p orbital along the axis of Vzz holds 0.56 electrons, and the two across it 0.59 each on average. These counts move charge from anions to cations, so they compare only between sites with like neighbours, and to about 0.03 electron. In our tests an imbalance of under 0.2 electron followed the gradient poorly. In a few test crystals an s electron was worth about −19 mm/s of shift, and a p electron +1.", "The remaining notes are on the crystal's structure and ground state.", "Without a U, the gap in r²SCAN of a compound with moments on an open d shell can be several times too narrow."]}, "run_times": {"this_property": ["r²SCAN single point with electric field gradients (18 atoms, 500 k-points, spin-polarised): 28 s on 16 vCPUs (AMD EPYC).", "r²SCAN single point (18 atoms, 500 k-points, spin-polarised): 33 s on 16 vCPUs (AMD EPYC).", "Together these used 16 vCPU-minutes."]}}